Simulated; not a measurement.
{"formula": "Ti2IrCu", "space_group": "P4/mmm", "property": "plasma frequency and Fermi velocity", "method": {"name": "r²SCAN", "program": "The DFT code and BoltzTraP2 26.3.1", "known_error": "In our tests on 28 metals, its plasma frequencies missed the measured ones by 13% in the median and were mostly too high, most of all in the magnets Fe and FeSn, at 1.7 and 2.6 times the measured."}, "notes": ["BoltzTraP2 interpolated the bands from 2046 irreducible k-points. The sums over the Fermi surface are at 300 K, without spin–orbit coupling. The plasma frequency is Drude's, unscreened. All electrons are taken to have one mean free path λ, which isn't calculated. Correlations that make electrons heavier are left out."], "caution": "The crystal's structure or ground state is in some doubt; see the notes after the results.", "values": {"plasma_frequency_eV": 3.8, "rms_fermi_velocity_1e5_m_per_s": 2.98, "resistivity_times_mean_free_path_1e-16_ohm_m2": 11.8, "lowest_plasma_frequency_eV": 3.67, "highest_plasma_frequency_eV": 4.03, "resistivity_times_mean_free_path_along_best_axis_1e-16_ohm_m2": 10.9, "resistivity_times_mean_free_path_along_worst_axis_1e-16_ohm_m2": 12.3}, "structure": {"cell": {"a": 4.435, "c": 2.968}, "sites": [["Ti", "2e", 0, 0.5, 0.5], ["Ir", "1a", 0, 0, 0], ["Cu", "1c", 0.5, 0.5, 0]], "relaxed_in": "r²SCAN", "starting_structure": "a calculated one from the Alexandria database"}, "ground_state": {"method": "r²SCAN", "program": "dft", "energy_above_hull_meV_per_atom": 29, "magnetic_order": "none"}, "notes_on_the_results": {"notes": ["The plasma frequency is 3.67 eV in the ab plane and 4.03 along c, with a root mean square of 3.80. On their own k-mesh, these sums have 0.91 states per eV and atom at the Fermi level.", "The resistivity times λ is 12.3 × 10⁻¹⁶ Ω m² in the ab plane and 10.9 along c, with a harmonic mean of 11.8.", "The remaining notes are on the crystal's structure and ground state.", "The crystal's relaxation moved far from the starting structure."]}, "run_times": {"this_property": ["r²SCAN single point with band energies, 6 runs (4 atoms, 784 k-points): from 15 s (bands at 135 k-points) to 21 s (bands at 792 k-points) on 4 vCPUs (Intel Xeon), summing to 1.9 min.", "r²SCAN single point with band energies (4 atoms, 784 k-points, bands at 2,046 k-points): 10 s on 16 vCPUs (Intel Xeon).", "BoltzTraP2, band interpolation and Boltzmann transport, 4 runs (4 atoms, 8 bands): from 3 s (135 irreducible k-points) to 31 s (2,046 irreducible k-points) on 4 vCPUs (AMD EPYC), summing to 44 s.", "Together these used 13 vCPU-minutes."]}}